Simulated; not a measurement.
{"formula": "WMo2Te2Se4", "space_group": "P3m1", "property": "point defect", "of": {"defect": "Te vacancy", "site": ["Te", "1a", 0, 0, 0.5813]}, "method": {"name": "r²SCAN+rVV10 supercell at one k-point, searched from several starting structures in PBEsol, corrected for its size, and set against HSE06's band edges", "program": "VASP 6.6.1, with our DFT code for the band edges and the permittivity, and pydefect 0.10.1 for the correction", "known_error": "Seven anion vacancies' levels were 0.6 eV from measured ones on average; formation energies were 0.5 eV off for Schottky and Frenkel pairs, nearly all in halides, and a like calculation of neutral oxygen vacancies was 0.8 eV off."}, "notes": ["The remaining notes are on the crystal's structure and ground state.", "Without spin–orbit coupling, a narrow gap in r²SCAN+rVV10 of a compound of Sb, Te, Hg or Tl can be too wide as well as too narrow."], "caution": "Some of these results are doubtful; see the notes after them.", "values": {"host_band_gap_eV": 0.86, "stable_charges": [0], "further_charges_may_be_stable": true, "transition_levels": [], "formation_energy_with_fermi_level_at_valence_band_top_eV": {"+1": 1.63, "0": 1.48}, "formation_energy_with_fermi_level_in_mid_gap_eV": 1.48, "growth_for_these_energies": {"favours_the_defect": "most", "chemical_potentials_from_elements_at_0_K_eV": {"Te": -0.27}, "in_equilibrium_with": ["the phases into which the crystal would decompose, in its place", "elemental W", "solid MoTe₂ from the Materials Project", "solid WMoSe₄ from the Materials Project", "solid MoSe₂ from the Materials Project"]}, "opposite_growth": {"chemical_potentials_from_elements_at_0_K_eV": {"Te": 0.0}, "in_equilibrium_with": ["the phases into which the crystal would decompose, in its place", "elemental Te"], "adds_to_formation_energy_eV": 0.27}}, "structure": {"cell": {"a": 3.375, "c": 20.897}, "sites": [["W", "1a", 0, 0, 0], ["Mo", "1b", "1/3", "2/3", 0.3109], ["Mo", "1b", "1/3", "2/3", 0.6703], ["Te", "1a", 0, 0, 0.5813], ["Te", "1a", 0, 0, 0.7593], ["Se", "1a", 0, 0, 0.2327], ["Se", "1a", 0, 0, 0.3891], ["Se", "1b", "1/3", "2/3", 0.0784], ["Se", "1b", "1/3", "2/3", 0.9215]], "relaxed_in": "r²SCAN+rVV10", "starting_structure": "a calculated one from the Alexandria database"}, "ground_state": {"method": "r²SCAN+rVV10", "program": "our DFT code", "energy_above_hull_meV_per_atom": 39, "magnetic_order": "none"}, "notes_on_the_results": {"notes": ["Charges from +2 to 0 were calculated, in a supercell of 81 atoms whose images lie 10.1 Å apart. There, at one mean-value k-point, away from Γ, VASP relaxed six defect structures with PBEsol, and then, with r²SCAN+rVV10, the best at each charge that the defect held. A relaxation stops, often at its first step in the second functional, once it is predicted to gain under 4 meV more in the first or 8 meV in the second, and that gain is counted. One that runs out of steps may have up to 50 meV left. The size correction (after Kumagai and Oba) uses a static permittivity taken as 6.2 to 17.3 by axis. In our DFT code's perturbation theory with r²SCAN a polar vibration is too near zero in frequency to fix the permittivity, and that vibration is taken as real and very soft. Of two sites it is on the one that is lowest at a charge of +2, by 0.07 eV in PBEsol. Its other charges were started only there, and on another site its levels may differ.", "Aligned by the mean electrostatic potential, HSE06's valence-band top lies 0.14 eV below r²SCAN+rVV10's, and its conduction-band bottom 0.10 eV above r²SCAN+rVV10's, whose gap is 0.61 eV with the supercell's settings. These values leave out spin–orbit coupling, which narrows the ground state's gap by 0.05 eV. Unless it is said below, a deep level stays put while those edges move, so its depth changes by that edge's shift.", "The defect is neutral at every Fermi level, with no level in the gap. No positive state was found to be stable in the gap (though the crossing (+1/0) lies only 0.16 eV inside the valence band).", "At a charge of 0, its 3 nearest Mo (at first 2.69 Å away) move about 0.05 Å inwards.", "These energies put the crystal 39 meV per atom above its competing phases of other formulas, so it is taken as level with them, which narrows the chemical potentials' range or fixes them.", "No run was made at a negative charge, since the search stops where PBEsol shows no level of the defect's own for more electrons, so such a state isn't ruled out.", "At a charge of +1, where it isn't stable, the last carriers may be the band's own, which only so small a cell holds near the defect."]}, "run_times": {"this_property": ["Our DFT code, r²SCAN single point, 2 runs (9 atoms): 12 s (98 k-points) and 15 s (242 k-points) on 4 vCPUs (AMD EPYC).", "Our DFT code, r²SCAN single point with band energies, 3 runs (9 atoms, 144 k-points): from 14 s (bands at 25 k-points) to 32 s (bands at 102 k-points) on 4 vCPUs, summing to 68 s.", "Our DFT code, HSE06 single point with band energies (9 atoms, 144 k-points, bands at 4 k-points): 3.8 min on 16 vCPUs (Intel Xeon).", "Our DFT code, HSE06 single point (9 atoms, 144 k-points): 1.9 min on 16 vCPUs (Intel Xeon).", "Our DFT code, r²SCAN DFPT Γ-point phonons, permittivity and Born charges with their ground state (9 atoms, 242 k-points, 1,296-point k-mesh for the field's response in a reduced basis): 17 min on 16 vCPUs (Intel Xeon).", "pydefect, finite-size charge corrections, 5 runs: 2 to 4 s each on 4 vCPUs (AMD EPYC), summing to 16 s.", "Its runs, timed or not, include those on the perfect crystal, and any on an element, but not those behind its hull of competing phases."]}}